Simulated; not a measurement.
{"formula": "Ag2HgGeO4", "space_group": "Fmm2", "property": "Seebeck coefficient against doping and temperature", "of": {"carriers": "electrons"}, "method": {"name": "Boltzmann equation at a constant relaxation time, on HSE06's bands with spin–orbit coupling, as our own script fitted them to its levels and r²SCAN's", "program": "The DFT code and BoltzTraP2 26.3.1", "known_error": "In our tests on five undoped semimetals at 300 K, it had the wrong sign in two, and missed the measured coefficients by 8 to 79 μV/K, while it gave another, Fe₂VAl, a false gap of about 1 eV. In later tests with the DFT code on ScAs and WSi₂, whose bands overlap by over 1 eV, it had the right signs, and missed their small coefficients by up to 7 μV/K. Our only test on a doped crystal whose bands overlap by over 0.1 eV in r²SCAN was Cu₃SbSe₄, which is really a semiconductor, and there it missed measured coefficients by up to 370 μV/K."}, "notes": ["BoltzTraP2 interpolated the bands from 236 k-points that symmetry leaves distinct, and misses further points near the edges by about 1 meV.", "Each mass is that of one parabolic band with as many electrons and the same conductivity or Seebeck coefficient. Those are of the electrons alone, and count the undoped crystal's own among them.", "The values without an axis are for grains of all orientations side by side.", "While one sign of carrier conducts, the coefficient depends on how the relaxation time changes with energy, and not on its length. The second set of values has scattering in proportion to the density of states, which in doped crystals missed measurements by more, nearly always falling short, and sometimes had the wrong sign.", "The highest power factor is sought among the dopings of 10¹⁷ to 10²¹ per cm³ that give the coefficient the carriers' own sign, and leave the Fermi level within 0.5 eV of the gap.", "Doping only moves the Fermi level in the static crystal's bands, which is crude at 10²¹ per cm³. Phonon drag and polarons are left out, and whether the crystal can be so doped or so heated isn't calculated.", "The remaining notes are on the crystal's structure and ground state.", "r²SCAN puts Cu's and Ag's filled d levels too high, so such a compound's gap is typically 0.8 to 1.5 eV too narrow, and can close."], "caution": "Some of these results are doubtful; see the notes after them.", "values": {"net_doping_per_cm3": [1e+18, 1e+19, 1e+20, 1e+21], "seebeck_coefficient_microvolt_per_K": {"300 K": [-324, -143, -41, null], "600 K": [-414, -224, -79, null], "900 K": [-401, -276, -113, null]}, "seebeck_coefficient_with_scattering_by_density_of_states_microvolt_per_K": {"300 K": [-276, -103, -21, null], "600 K": [-362, -174, -44, null], "900 K": [-369, -221, -68, null]}, "seebeck_coefficient_by_axis_microvolt_per_K": {"a": {"300 K": [-324, -143, -41, null], "600 K": [-415, -224, -79, null], "900 K": [-394, -276, -113, null]}, "b": {"300 K": [-322, -141, -41, null], "600 K": [-413, -223, -79, null], "900 K": [-399, -275, -112, null]}, "c": {"300 K": [-328, -146, -41, null], "600 K": [-417, -226, -80, null], "900 K": [-411, -278, -114, null]}}, "conductivity_over_relaxation_time_1e18_per_ohm_m_s": {"300 K": [0.11, 1.0, 8.8, null], "600 K": [0.1, 0.98, 8.7, null], "900 K": [0.16, 0.94, 8.4, null]}, "conductivity_over_relaxation_time_by_axis_1e18_per_ohm_m_s": {"a": {"300 K": [0.083, 0.81, 6.9, null], "600 K": [0.078, 0.77, 6.8, null], "900 K": [0.13, 0.74, 6.6, null]}, "b": {"300 K": [0.16, 1.5, 13, null], "600 K": [0.14, 1.4, 12, null], "900 K": [0.23, 1.3, 12, null]}, "c": {"300 K": [0.082, 0.81, 7.1, null], "600 K": [0.079, 0.78, 6.9, null], "900 K": [0.13, 0.75, 6.8, null]}}, "undoped_seebeck_coefficient_microvolt_per_K": {"600 K": -584, "900 K": -403}, "undoped_seebeck_coefficient_with_scattering_by_density_of_states_microvolt_per_K": {"600 K": -638, "900 K": -407}, "undoped_seebeck_coefficient_by_axis_microvolt_per_K": {"a": {"600 K": -554, "900 K": -389}, "b": {"600 K": -581, "900 K": -400}, "c": {"600 K": -620, "900 K": -424}}, "undoped_conductivity_over_relaxation_time_1e18_per_ohm_m_s": {"600 K": 0.0042, "900 K": 0.11}, "undoped_conductivity_over_relaxation_time_by_axis_1e18_per_ohm_m_s": {"a": {"600 K": 0.0033, "900 K": 0.085}, "b": {"600 K": 0.006, "900 K": 0.15}, "c": {"600 K": 0.0032, "900 K": 0.084}}, "undoped_carriers_of_each_sign_per_cm3": {"600 K": 3.9e+16, "900 K": 1.1e+18}, "fermi_level_above_the_conduction_band_bottom_eV": {"300 K": [-0.03, 0.05, 0.26, null], "600 K": [-0.12, 0.01, 0.25, null], "900 K": [-0.19, -0.04, 0.23, null]}, "conductivity_mass_in_electron_masses": {"300 K": [0.26, 0.27, 0.32, null], "600 K": [0.28, 0.29, 0.33, null], "900 K": [0.3, 0.3, 0.33, null]}, "seebeck_mass_in_electron_masses": {"300 K": [0.27, 0.26, 0.3, null], "600 K": [0.27, 0.27, 0.3, null], "900 K": [0.28, 0.28, 0.3, null]}, "highest_power_factor_over_relaxation_time_1e10_W_per_m_K2_s": {"300 K": 2.1, "600 K": 6.0, "900 K": 11}, "doping_at_that_power_factor_per_cm3": {"300 K": 1e+19, "600 K": 4e+19, "900 K": 7e+19}, "seebeck_coefficient_at_that_power_factor_microvolt_per_K": {"300 K": -135, "600 K": -129, "900 K": -131}, "gap_of_these_bands_eV": 0.81}, "structure": {"cell": {"a": 6.661, "b": 6.844, "c": 10.677}, "sites": [["Ag", "8b", 0.25, 0.25, 0], ["Hg", "4a", 0, 0, 0.2181], ["Ge", "4a", 0, 0, 0.7631], ["O", "8c", 0, 0.201, 0.658], ["O", "8d", 0.2179, 0, 0.8548]], "relaxed_in": "r²SCAN", "starting_structure": "a calculated one from the Alexandria database"}, "ground_state": {"method": "r²SCAN", "program": "dft", "energy_above_hull_meV_per_atom": 72, "magnetic_order": "none"}, "notes_on_the_results": {"notes": ["The bands are r²SCAN's, corrected by a fit to HSE06's own levels at 67 k-points. Near the edges the fit misses a point that is left out of it by about 8 meV, on average.", "The bands have a gap of 0.81 eV, against an overlap of 0.11 eV in r²SCAN with spin–orbit coupling. HSE06 was made self-consistent on a thin k-mesh, which can widen a narrow gap by about 0.05 eV.", "Within 0.3 eV of their bottom, the conduction bands have minima at Γ (one valley). Near the valence band's top the fit misses one of HSE06's own levels by 45 meV.", "If the real crystal has a gap, even HSE06 may leave it too narrow or closed, since the structure was relaxed without one, which can move the bonds that set it.", "The undoped crystal's own electrons and holes change the coefficient by 10 μV/K or more up to 10¹⁸ per cm³ at 900 K, and the second set's often at heavier doping and lower temperature too. Those values hang on the gap, and on giving electrons and holes the same relaxation time.", "The undoped values hang on the gap, and the coefficient above all on the assumption that electrons and holes have the same relaxation time. At 600 K they hold only for a perfect crystal, since a real one's defects can outnumber so few carriers. At 300 K the gap is too wide for the sums to give them.", "A null Seebeck coefficient at one doping is where the Fermi level would lie over 0.5 eV beyond the gap, which wasn't calculated."]}, "run_times": {"this_property": ["r²SCAN+SOC single point with band energies, 8 runs (8 atoms, 480 k-points): from 19 s (bands at 25 k-points) to 41 s (bands at 102 k-points) on 16 vCPUs (AMD EPYC), summing to 3.7 min.", "Gaussian-process model of a hybrid's correction to the bands, 4 runs: 2 to 4 s each on 4 vCPUs (Intel Xeon), summing to 14 s.", "HSE06+SOC single point with band energies, 3 runs (8 atoms, 32 k-points, light settings): from 60 s to 65 s (both of those: bands at 17 k-points) on 16 vCPUs (AMD EPYC), summing to 3.1 min.", "BoltzTraP2, band interpolation and Boltzmann transport (8 atoms, 12 bands, 236 irreducible k-points): 20 s on 4 vCPUs (Intel Xeon).", "BoltzTraP2, band interpolation and search for valleys (8 atoms, 12 bands, 236 irreducible k-points): 15 s on 4 vCPUs (Intel Xeon).", "Together these used 1.9 vCPU-hours."]}}